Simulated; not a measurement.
{"formula": "Dy3Ga5O12", "space_group": "Ia-3d", "property": "the electronic and static permittivities, Born charges and optical vibrations at Γ", "method": {"name": "the dielectric response, starting from the crystal as relaxed in PBE0", "program": "our DFT code", "run_in": "PBE0", "as_run": ["Our DFT code calculated the response to a field and the vibrations at Γ by perturbation theory in PBE0, for the relaxed crystal. The force constants come from a coarser k-mesh than usual, and are corrected by the change that r²SCAN shows between the two."], "by_quantity": ["birefringence: PBE0, of the electrons alone, at long wavelengths; in size", "refractive index: PBE0, of the electrons alone, at long wavelengths"], "in_general": "Perturbation theory gives the electronic permittivity and, except in most magnets, the Born charges. Where it can't take the ground state's functional, another stands in. Harmonic vibrations give the ions' part. Against measurements, r²SCAN's electronic permittivity was typically 5% off (HSE06's 2%), at worst 31% high or 66% low, and the top frequency 3%. Across 120 crystals, r²SCAN's static permittivity was typically 4% off below 20, and 21% above. Our DFT code gives the electrons' response and force constants. A repeat uses VASP. Our own scripts take slopes where runs give only forces or Berry phases, impose symmetry and sum rules, find the modes, and apply Gonze and Lee's formulas.", "caveats": ["Our PAW files hold the 4f electrons of Dy in the core, as those of a trivalent ion, so its 4f moments and levels are left out unless a method treats that shell by name."]}, "notes": ["Our DFT code calculated the response to a field and the vibrations at Γ by perturbation theory in PBE0, for the relaxed crystal. The force constants come from a coarser k-mesh than usual, and are corrected by the change that r²SCAN shows between the two."], "values": {"electronic_permittivity": 3.66, "static_permittivity": 12.6, "refractive_index": 1.914, "birefringence": 0, "lowest_optical_vibration_at_Γ_in_cm⁻¹": 84, "highest_vibration_at_Γ_without_the_longitudinal_shift_in_cm⁻¹": 758, "highest_vibration_at_Γ_with_the_longitudinal_shift_in_cm⁻¹": 758}, "structure": {"cell": {"a": 12.271}, "sites": [["Dy", "24c", 0.125, 0, 0.25], ["Ga", "16a", 0, 0, 0], ["Ga", "24d", 0.375, 0, 0.25], ["O", "96h", 0.0274, 0.0553, 0.6501]], "relaxed_in": "PBE0", "starting_structure": "a measured one from the Crystallography Open Database"}, "notes_on_the_results": {"notes": ["Electronic permittivity ε∞, with the ions held: 3.66. Well below the gap and above the vibrations, the mean gives a refractive index of 1.914.", "Born charges in e, as means over directions: Dy +3.79, Ga1 +3.35, Ga2 +2.79 (principal values +2.61, +2.61 and +3.14), O −2.20 (principal values −2.52, −2.08 and −2.00).", "Static permittivity, with the ions free and the cell held: 12.6. Of the 8.98 that the ions add to the mean, 3.38 comes from the vibration at 310 cm⁻¹ (kinetic energy 72% O and 20% Ga), 1.16 from that at 366 cm⁻¹ (76% O and 23% Ga) and 0.98 from that at 374 cm⁻¹ (72% O and 28% Ga). The lowest vibration that adds 0.1 or more is at 107 cm⁻¹ (56% Ga, 30% Dy and 14% O), and adds 0.96. The polar vibrations' mean frequency, weighted by what each adds and taken over inverse squares, is 221 cm⁻¹. That leaves out those under 107 cm⁻¹, which together add only 0.06.", "Optical vibrations at Γ, without the longitudinal shift, run from 84 to 758 cm⁻¹, and number 237. The lowest one's kinetic energy is 83% Dy and 11% Ga, and the highest one's 100% O. With the field that a long polar wave brings, the polar vibrations reach 722 cm⁻¹ at most, so the highest frequency is still the 758 of one that isn't polar."]}, "run_times": {"this_calculation": ["Our DFT code, PBE0 DFPT Γ-point phonons with their ground state (80 atoms, 2×2×2 k-mesh): 4.1 h on 32 vCPUs (AMD EPYC).", "Our DFT code, r²SCAN DFPT Γ-point phonons with their ground state, 2 runs (80 atoms): 19 min (2×2×2 k-mesh) and 72 min (3×3×3 k-mesh) on 16 vCPUs.", "Our DFT code, PBE0 single point (80 atoms, 2×2×2 k-mesh): 12 min on 16 vCPUs (Intel Xeon).", "Our DFT code, PBE0 DFPT permittivity and Born charges with their ground state (80 atoms, 2×2×2 k-mesh): 9.1 min on 32 vCPUs (AMD EPYC).", "Together these used 162 vCPU-hours."]}}